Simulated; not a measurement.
{"material": "ErAu on AlGaN₂(000-1)", "family": "contacts to nitride semiconductors", "design": {"semiconductor": "AlGaN2", "face": "(000-1)", "contact": "ErAu"}, "name": "ErAu on AlGaN₂(000-1)", "semiconductor": "AlGaN2", "semiconductor_face": "(000-1)", "contact": "ErAu", "contact_structure": "relaxed from COD 1510124", "contact_space_group": "Pm-3m", "spin": "none, so any magnetic order is left out", "terminating_element": null, "segregated_element": null, "method": "Periodic cells of alternating semiconductor and contact, each with two interfaces and its own orientation of the contact, which takes the strain. The learned potential PET-MAD chose each cell's endings and arrangement. Our DFT code then relaxed all but the semiconductor's middle in r²SCAN (PAW, 480 eV). A barrier joins r²SCAN's Fermi level to the bulk's HSE06 band edges through the electrostatic potential in that middle, with spin–orbit coupling in the valence edge. It is the named face's, and the interface energy is the mean of that face's and the opposite one's. The interface energy is against the bulk semiconductor and the strained contact, whose strain energy is the learned potential's, at the chemical potentials given, which are in the middle of any range that is left free, and against the pure element for any added atoms. That with no reservoir has each cell at the potentials that favour it least, of those that the two crystals allow with the difference between the two mixed elements held as given. A relaxation has settled once its forces are under 0.12 eV/Å and the next step promises under 0.03 eV, or once they are under 0.35 eV/Å and two steps have gained under 0.03 eV.", "check_against_measurements": {"summary": "This method failed its comparison with measurements on such contacts. Against published electron barriers of 13 contacts on GaN and AlN, it was 1.16 eV off (root mean square), though studies of n-type and p-type layers differ by more than that among themselves. Within one study, the difference between two contacts was 1.00 eV off, which is worse than the 0.42 eV of predicting none. AlGaN₂, BN, most compounds and interface energies are unchecked. That comparison came before the search was made to favour stoichiometric faces, and a rerun of most of its cases was still worse than predicting none. The calculated gaps of GaN and AlN are 3.15 and 5.61 eV, against a measured 3.43 (Liu et al., MRS Proceedings) and 6.02 (Physical Review B 82, 075208, 2010). So these values are this method's, and aren't known to be a real contact's.", "properties": {}}, "known_limit": "Where our DFT code holds a lanthanide's 4f shell in the core, it uses pslibrary's PAW files with an added f projector. That projector was set by agreement with VASP, so a repeat in VASP isn't wholly independent.", "notes": ["with one cell, the barrier is that of the arrangement found, and another search could give a different one", "across this face the ordered alloy is a stack of pure planes, and each face is tried with only three of its four endings, so which parent compound's layer the contact meets, and a surplus of up to a plane, needn't be a preference", "on this polar face the barrier is rough, as the potential's slope in the semiconductor's middle is followed in a straight line to the face", "the 4f electrons of Er are held in the core, as for a trivalent atom", "every interface is clean and at 0 K; the search lets the outer 3 to 4 Å of each crystal mix, which for a reactive metal can take up most or all of the contact, as that may be only 11 Å thick", "the search is short and can miss the lowest arrangement, and the barriers have no image lowering or band bending", "the k-mesh is shifted to leave out the zone's centre, so states at a band's very edge aren't sampled; a negative barrier means that the Fermi level lies in the band, and its size is rough", "VASP supplied the band edges' small steps from the k-mesh to the true extrema, and the spin–orbit shift", "the learned potential was given Y in place of Er", "the two mixed elements' chemical potentials differ as the energies of formation of AlN and GaN do, or as nearly as the contact allows", "in choosing the cells, any more or less N than a stoichiometric face has was priced at whichever end of the semiconductor's range of chemical potentials favours it least", "AlGaN₂ is an ordered crystal, which stands for the alloy with equal parts", "the search could add or remove outer atoms, so the element that meets the contact needn't be the one that usually ends this face"], "electron_barrier_eV": 1.26, "hole_barrier_eV": 2.92, "hse06_band_gap_eV": 4.18, "interface_energy_J_per_m2": 0.53, "interface_energy_with_no_reservoir_J_per_m2": 1.43, "values_are": "means over the cells", "cells_without_a_result": 0, "barrier_standard_error_eV": 0.27, "barrier_standard_error_is": "from the 0.27 eV by which such a contact's cells usually scatter", "chemical_potentials_against_the_elements_eV": {"Al": -2.6, "Ga": -0.65, "N": -0.65, "Er": -0.97, "Au": -0.97}, "cells": [{"contact_face": "(111)", "contact_strains_percent": [-3.9, -3.9], "area_angstrom2": 60.0, "formula": "Al33Au18Er23Ga28N64", "electron_barrier_eV": 1.26, "hole_barrier_eV": 2.92, "interface_energy_J_per_m2": 0.53, "rough_electron_barrier_at_the_opposite_face_eV": 0.74, "k_mesh": [4, 4, 1], "largest_force_eV_per_angstrom": 0.086, "relaxation_settled": true, "thickest_mixed_layer_angstrom": 1.5, "contact_atoms": 41, "contact_atoms_over_3.6_angstrom_from_the_semiconductors": 29, "structure_from_the_learned_potential": {"lattice_angstrom": [[6.291, 5.448, 0.0], [-7.864, 2.724, 0.0], [-3.842, -0.892, 39.69]], "species": ["Au", "Au", "Au", "Er", "Er", "Er", "Au", "Au", "Au", "Er", "Er", "N", "Er", "Er", "N", "N", "Al", "N", "N", "N", "Al", "Al", "N", "N", "Al", "Al", "Ga", "Ga", "N", "N", "Ga", "N", "Ga", "N", "N", "N", "N", "Ga", "Ga", "Ga", "Al", "Al", "Al", "Al", "Al", "Al", "Al", "N", "N", "N", "N", "N", "N", "N", "Ga", "Ga", "Ga", "Ga", "Ga", "Ga", "Ga", "N", "N", "N", "N", "N", "N", "N", "Al", "Al", "Al", "Al", "Al", "Al", "Al", "N", "N", "N", "N", "N", "N", "N", "Ga", "Ga", "Ga", "Ga", "Ga", "Ga", "Ga", "N", "N", "N", "N", "N", "N", "N", "Al", "Al", "Al", "Al", "Al", "Al", "Al", "N", "N", "N", "N", "N", "N", "N", "Ga", "Ga", "Ga", "Ga", "Ga", "Ga", "Ga", "N", "N", "N", "N", "N", "N", "N", "Al", "Al", "Al", "Al", "Al", "Al", "Al", "N", "N", "N", "N", "N", "N", "N", "Er", "Er", "Er", "Er", "Au", "Au", "Au", "Er", "Er", "Er", "Au", "Au", "Au", "Er", "Er", "Er", "Au", "Au", "Au", "Er", "Er", "Er", "Au", "Au", "Au", "Er", "Er", "Er"], "cartesian_positions_angstrom": [[-2.684, 3.876, -16.831], [-7.224, 3.376, -16.235], [2.408, 4.864, -16.103], [-2.037, 1.578, -15.182], [-4.807, 4.881, -15.144], [-1.284, 5.011, -14.285], [-3.804, 2.934, -13.231], [4.698, 4.439, -14.139], [0.43, 2.74, -14.167], [-6.784, 2.706, -13.049], [1.916, 5.183, -13.058], [-0.2, 5.93, -12.552], [-3.243, 5.639, -11.32], [-1.739, 2.566, -11.236], [2.694, 4.004, -11.162], [1.425, 6.475, -9.937], [-0.132, 5.624, -10.692], [-6.548, 3.614, -10.859], [-3.381, 3.734, -10.042], [-0.201, 3.813, -10.302], [-4.81, 2.782, -10.689], [1.408, 2.814, -10.491], [-1.71, 0.767, -9.858], [-1.614, 6.445, -9.919], [2.944, 5.449, -10.094], [-0.007, 0.075, -9.855], [-3.235, 3.699, -8.112], [-0.117, 3.692, -8.301], [-4.753, 2.793, -7.276], [1.586, 2.766, -8.669], [-1.67, 6.305, -7.969], [3.009, 5.449, -7.351], [-1.696, 0.975, -7.877], [0.005, 0.083, -7.473], [-1.602, 2.809, -7.383], [-3.225, 5.462, -7.276], [-0.072, 5.404, -7.342], [1.403, 6.463, -7.936], [2.871, 3.502, -7.45], [-6.271, 3.996, -7.438], [-4.695, 2.72, -5.368], [-3.134, 5.432, -5.373], [-1.561, 2.764, -5.446], [-0.008, 5.423, -5.422], [-0.016, -0.01, -5.416], [1.596, 2.709, -5.282], [3.12, 5.477, -5.381], [-6.305, 3.584, -4.798], [3.178, 3.664, -4.794], [-3.134, 3.627, -4.818], [-1.569, 6.358, -4.862], [-1.576, 0.927, -4.897], [0.005, 3.628, -4.823], [1.553, 6.352, -4.839], [-6.291, 3.632, -2.846], [3.145, 3.632, -2.846], [-3.145, 3.632, -2.846], [-1.573, 6.356, -2.846], [-1.573, 0.908, -2.846], [0.0, 3.632, -2.846], [1.573, 6.356, -2.846], [-4.718, 2.724, -2.178], [-3.145, 5.448, -2.178], [-1.573, 2.724, -2.178], [0.0, 5.448, -2.178], [0.0, 0.0, -2.178], [1.573, 2.724, -2.178], [3.145, 5.448, -2.178], [-4.718, 2.724, -0.286], [-3.145, 5.448, -0.286], [-1.573, 2.724, -0.286], [0.0, 5.448, -0.286], [0.0, 0.0, -0.286], [1.573, 2.724, -0.286], [3.145, 5.448, -0.286], [-6.291, 3.632, 0.286], [3.145, 3.632, 0.286], [-3.145, 3.632, 0.286], [-1.573, 6.356, 0.286], [-1.573, 0.908, 0.286], [0.0, 3.632, 0.286], [1.573, 6.356, 0.286], [-6.291, 3.632, 2.252], [3.145, 3.632, 2.252], [-3.145, 3.632, 2.252], [-1.573, 6.356, 2.252], [-1.573, 0.908, 2.252], [0.0, 3.632, 2.252], [1.573, 6.356, 2.252], [-4.718, 2.724, 2.919], [-3.145, 5.448, 2.919], [-1.573, 2.724, 2.919], [0.0, 5.448, 2.919], [0.0, 0.0, 2.919], [1.573, 2.724, 2.919], [3.145, 5.448, 2.919], [-4.714, 2.726, 4.803], [-3.148, 5.444, 4.802], [-1.569, 2.727, 4.804], [-0.002, 5.448, 4.804], [0.006, 0.001, 4.804], [1.574, 2.724, 4.801], [3.144, 5.45, 4.808], [-6.282, 3.636, 5.402], [3.142, 3.628, 5.393], [-3.142, 3.628, 5.405], [-1.581, 6.353, 5.387], [-1.568, 0.911, 5.382], [0.005, 3.631, 5.402], [1.565, 6.36, 5.391], [-1.599, 6.352, 7.326], [3.131, 3.625, 7.336], [-1.557, 0.916, 7.321], [1.549, 6.373, 7.336], [-6.259, 3.637, 7.351], [0.006, 3.633, 7.352], [-3.138, 3.621, 7.36], [3.14, 5.457, 7.952], [-7.841, 2.724, 7.988], [-0.03, 5.454, 8.017], [-3.169, 5.443, 8.038], [-1.554, 2.719, 8.041], [1.569, 2.727, 8.076], [-4.702, 2.722, 8.071], [3.139, 5.509, 9.786], [-7.798, 2.756, 9.839], [-0.109, 5.504, 9.872], [-3.198, 5.404, 9.907], [-1.534, 2.67, 9.919], [1.582, 2.69, 9.959], [-4.656, 2.695, 9.976], [-1.551, 0.839, 10.479], [1.539, 6.294, 10.508], [-1.676, 6.394, 10.561], [3.129, 3.732, 10.602], [-6.249, 3.61, 10.583], [-3.073, 3.615, 10.592], [-0.005, 3.693, 10.647], [4.814, 4.68, 12.112], [1.487, 4.699, 12.123], [-1.925, 3.933, 12.644], [-6.098, 3.242, 12.881], [-0.79, 1.506, 14.232], [0.047, 5.964, 14.338], [-4.175, 4.882, 14.326], [-3.628, 1.721, 15.121], [1.204, 3.356, 15.444], [-2.413, 6.968, 15.52], [-1.695, 3.994, 15.814], [-6.254, 3.143, 16.006], [3.098, 4.941, 17.147], [-4.132, 4.586, 17.532], [-1.114, 1.634, 17.594], [0.371, 6.004, 17.624], [-3.748, 2.26, 19.161], [-2.306, 6.705, 18.672], [1.182, 3.172, 18.716], [3.139, 5.064, 20.086], [-1.358, 4.086, 20.092], [-6.633, 3.081, 19.951], [-4.269, 4.929, 20.528], [-1.099, 1.34, 21.518], [0.52, 5.954, 21.391], [-3.678, 2.557, 22.293], [-2.526, 6.413, 22.476], [1.293, 3.172, 22.364]]}, "structure_relaxed_in_r2scan": {"lattice_angstrom": [[6.291, 5.448, 0.0], [-7.864, 2.724, 0.0], [-4.039, -0.131, 38.913]], "species": ["Au", "Au", "Au", "Er", "Er", "Er", "Au", "Au", "Au", "Er", "Er", "N", "Er", "Er", "N", "N", "Al", "N", "N", "N", "Al", "Al", "N", "N", "Al", "Al", "Ga", "Ga", "N", "N", "Ga", "N", "Ga", "N", "N", "N", "N", "Ga", "Ga", "Ga", "Al", "Al", "Al", "Al", "Al", "Al", "Al", "N", "N", "N", "N", "N", "N", "N", "Ga", "Ga", "Ga", "Ga", "Ga", "Ga", "Ga", "N", "N", "N", "N", "N", "N", "N", "Al", "Al", "Al", "Al", "Al", "Al", "Al", "N", "N", "N", "N", "N", "N", "N", "Ga", "Ga", "Ga", "Ga", "Ga", "Ga", "Ga", "N", "N", "N", "N", "N", "N", "N", "Al", "Al", "Al", "Al", "Al", "Al", "Al", "N", "N", "N", "N", "N", "N", "N", "Ga", "Ga", "Ga", "Ga", "Ga", "Ga", "Ga", "N", "N", "N", "N", "N", "N", "N", "Al", "Al", "Al", "Al", "Al", "Al", "Al", "N", "N", "N", "N", "N", "N", "N", "Er", "Er", "Er", "Er", "Au", "Au", "Au", "Er", "Er", "Er", "Au", "Au", "Au", "Er", "Er", "Er", "Au", "Au", "Au", "Er", "Er", "Er", "Au", "Au", "Au", "Er", "Er", "Er"], "cartesian_positions_angstrom": [[-2.63, 3.086, -16.371], [-7.176, 2.782, -16.024], [2.671, 4.143, -16.091], [-1.839, 0.79, -14.72], [-4.871, 4.222, -14.777], [-1.265, 4.05, -13.981], [-3.669, 2.2, -12.967], [4.811, 3.568, -14.096], [0.499, 1.737, -12.96], [-6.577, 1.682, -13.342], [1.932, 4.421, -13.104], [-0.153, 5.123, -12.384], [-3.136, 5.595, -11.208], [-1.563, 2.727, -10.918], [2.804, 3.912, -11.019], [1.53, 6.458, -9.878], [0.044, 5.464, -10.519], [-6.271, 3.727, -9.872], [-3.276, 3.757, -9.943], [0.089, 3.721, -9.827], [-4.747, 2.789, -10.558], [1.436, 2.718, -10.622], [-1.597, 0.762, -9.912], [-1.463, 6.472, -9.984], [3.054, 5.702, -10.631], [0.064, 0.102, -10.556], [-3.164, 3.676, -8.036], [-0.021, 3.68, -7.944], [-4.713, 2.773, -7.268], [1.548, 2.752, -7.247], [-1.565, 6.419, -8.041], [3.124, 5.509, -7.276], [-1.574, 0.936, -7.984], [-0.008, 0.039, -7.288], [-1.6, 2.755, -7.307], [-3.121, 5.49, -7.3], [-0.029, 5.496, -7.272], [1.531, 6.412, -7.95], [3.135, 3.669, -7.595], [-6.284, 3.664, -7.943], [-4.72, 2.756, -5.389], [-3.118, 5.46, -5.376], [-1.586, 2.747, -5.411], [-0.011, 5.479, -5.391], [-0.007, 0.02, -5.399], [1.543, 2.735, -5.346], [3.138, 5.503, -5.359], [-6.3, 3.648, -4.804], [3.145, 3.655, -4.84], [-3.147, 3.655, -4.808], [-1.576, 6.382, -4.803], [-1.575, 0.935, -4.812], [-0.016, 3.657, -4.81], [1.563, 6.384, -4.806], [-6.291, 3.632, -2.846], [3.145, 3.632, -2.846], [-3.145, 3.632, -2.846], [-1.573, 6.356, -2.846], [-1.573, 0.908, -2.846], [0.0, 3.632, -2.846], [1.573, 6.356, -2.846], [-4.718, 2.724, -2.178], [-3.145, 5.448, -2.178], [-1.573, 2.724, -2.178], [0.0, 5.448, -2.178], [0.0, 0.0, -2.178], [1.573, 2.724, -2.178], [3.145, 5.448, -2.178], [-4.718, 2.724, -0.286], [-3.145, 5.448, -0.286], [-1.573, 2.724, -0.286], [0.0, 5.448, -0.286], [0.0, 0.0, -0.286], [1.573, 2.724, -0.286], [3.145, 5.448, -0.286], [-6.291, 3.632, 0.286], [3.145, 3.632, 0.286], [-3.145, 3.632, 0.286], [-1.573, 6.356, 0.286], [-1.573, 0.908, 0.286], [0.0, 3.632, 0.286], [1.573, 6.356, 0.286], [-6.291, 3.632, 2.252], [3.145, 3.632, 2.252], [-3.145, 3.632, 2.252], [-1.573, 6.356, 2.252], [-1.573, 0.908, 2.252], [0.0, 3.632, 2.252], [1.573, 6.356, 2.252], [-4.718, 2.724, 2.919], [-3.145, 5.448, 2.919], [-1.573, 2.724, 2.919], [0.0, 5.448, 2.919], [0.0, 0.0, 2.919], [1.573, 2.724, 2.919], [3.145, 5.448, 2.919], [-4.709, 2.722, 4.813], [-3.145, 5.437, 4.813], [-1.565, 2.722, 4.814], [0.002, 5.443, 4.814], [0.01, -0.003, 4.816], [1.577, 2.718, 4.81], [3.147, 5.446, 4.82], [-6.275, 3.632, 5.395], [3.145, 3.621, 5.383], [-3.136, 3.623, 5.401], [-1.576, 6.347, 5.379], [-1.562, 0.906, 5.375], [0.01, 3.626, 5.396], [1.568, 6.357, 5.386], [-1.588, 6.338, 7.335], [3.139, 3.611, 7.342], [-1.542, 0.907, 7.332], [1.557, 6.366, 7.352], [-6.242, 3.627, 7.363], [0.016, 3.622, 7.364], [-3.128, 3.606, 7.376], [3.152, 5.444, 7.922], [-7.825, 2.711, 7.962], [-0.019, 5.442, 8.007], [-3.16, 5.432, 8.017], [-1.541, 2.708, 8.032], [1.579, 2.715, 8.068], [-4.69, 2.711, 8.071], [3.156, 5.488, 9.774], [-7.784, 2.735, 9.832], [-0.088, 5.493, 9.89], [-3.182, 5.392, 9.91], [-1.52, 2.652, 9.938], [1.593, 2.679, 9.977], [-4.643, 2.678, 10.02], [-1.532, 0.817, 10.418], [1.568, 6.269, 10.474], [-1.66, 6.38, 10.522], [3.145, 3.722, 10.562], [-6.243, 3.595, 10.571], [-3.048, 3.608, 10.569], [0.009, 3.686, 10.642], [4.839, 4.676, 12.1], [1.526, 4.695, 12.123], [-1.885, 3.967, 12.608], [-6.195, 3.33, 12.89], [-0.894, 1.509, 14.12], [0.018, 6.001, 14.181], [-4.267, 5.181, 14.026], [-3.702, 1.724, 14.984], [1.088, 3.376, 15.334], [-2.416, 6.987, 15.402], [-1.802, 4.005, 15.645], [-6.287, 3.16, 15.856], [3.037, 4.979, 16.9], [-4.224, 4.664, 17.261], [-1.159, 1.656, 17.41], [0.308, 6.004, 17.406], [-3.8, 2.298, 18.841], [-2.36, 6.747, 18.414], [1.099, 3.208, 18.486], [3.044, 5.126, 19.763], [-1.444, 4.14, 19.745], [-6.656, 3.051, 19.638], [-4.313, 4.99, 20.148], [-1.179, 1.392, 21.126], [0.452, 5.926, 21.12], [-3.8, 2.647, 21.85], [-2.6, 6.492, 22.115], [1.265, 3.098, 21.863]]}}], "notes_on_the_results": {"notes": ["the search could add or remove atoms at the chemical potentials given, as if from a reservoir, and the interface energy includes what that gained; had the two crystals been their only source, with pure elements left over or the alloy's proportions shifted, the same cells would give 1.43 J/m², or less if those elements reacted in turn"]}, "run_times": ["structure search with the learned potential PET-MAD, 2 runs (166 to 167 atoms): 805 to 824 s each on 16 vCPUs (AMD EPYC).", "r²SCAN relaxation in our DFT code (166 atoms): 392 s on 16 vCPUs (AMD EPYC).", "r²SCAN single point in our DFT code (166 atoms): 1,528 s on 16 vCPUs (Intel Xeon)."]}